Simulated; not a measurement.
{"formula": "Rb3VO(CO3)(O2)2", "space_group": "Cm", "property": "elastic stiffness", "method": {"name": "r²SCAN, from the stresses under strains of about 1% with the atoms relaxed, at 0 K", "program": "dft", "known_error": "In our tests of r²SCAN on semiconductors and insulators without moments, the bulk modulus was typically 6% from the measured one (167 crystals), and the shear modulus 4%, mostly too high (57)."}, "notes": ["The constants are the independent ones, in Voigt's notation, with x along a and y in the plane of a and b.", "The first three moduli are a polycrystal's, as Hill's means of Reuss's and Voigt's bounds, and they give the sound speeds and the Debye temperature. The hydrostatic bulk modulus is a single crystal's, in the limit of zero pressure. The minimum conductivity is Cahill's estimate of what vibrations alone would carry in the same solid fully disordered, at high temperature, and isn't the crystal's.", "An elastically stable crystal can still have unstable vibrations.", "The remaining notes are on the crystal's structure and ground state.", "In a chromate or an alkali metal's vanadate, the gap in r²SCAN can be too wide, as four were by 15 to 23% in our tests."], "values": {"bulk_modulus_GPa": 28.8, "shear_modulus_GPa": 11.9, "young_modulus_GPa": 31.3, "poisson_ratio": 0.32, "elastically_stable": true, "elastic_constants_GPa": {"C11": 39.4, "C12": 17.5, "C13": 19.4, "C22": 47.9, "C23": 25.7, "C33": 50.8, "C44": 16.0, "C55": 14.6, "C66": 6.7, "C15": 1.3, "C25": 0.3, "C35": 0.0, "C46": -0.6}, "density_g_per_cm3": 3.45, "hydrostatic_bulk_modulus_GPa": 28.3, "bulk_modulus_bounds_GPa": [28.3, 29.3], "shear_modulus_bounds_GPa": [11.3, 12.5], "universal_anisotropy_index": 0.57, "bulk_over_shear_modulus": 2.42, "young_moduli_along_x_y_z_GPa": [30.2, 33.1, 34.0], "linear_compressibilities_along_x_y_z_per_TPa": [16.9, 10.5, 7.95], "longitudinal_sound_speed_km_per_s": 3.6, "transverse_sound_speed_km_per_s": 1.86, "mean_sound_speed_km_per_s": 2.08, "debye_temperature_K": 243, "minimum_lattice_thermal_conductivity_W_per_m_K": 0.63}, "structure": {"cell": {"a": 9.122, "b": 9.632, "c": 5.845, "beta": 122.93}, "sites": [["Rb", "2a", 0, 0, 0], ["Rb", "4b", 0.0328, 0.282, 0.5473], ["V", "2a", 0.4025, 0, 0.9114], ["C", "2a", 0.7346, 0, 0.252], ["O", "2a", 0.2982, 0, 0.581], ["O", "2a", 0.6387, 0, 0.3513], ["O", "2a", 0.6465, 0, 0.9827], ["O", "2a", 0.8986, 0, 0.3937], ["O", "4b", 0.2925, 0.1334, -0.0013], ["O", "4b", 0.4251, 0.199, 0.9722]], "relaxed_in": "r²SCAN", "starting_structure": "a calculated one from the Open Quantum Materials Database"}, "ground_state": {"method": "r²SCAN", "program": "dft", "energy_above_hull_meV_per_atom": 51, "magnetic_order": "none"}, "run_times": {"this_property": ["r²SCAN relaxation in a fixed cell for the elastic constants, 9 runs (13 atoms, 80 k-points): from 9 s (2 steps) to 25 s (7 steps) on 16 vCPUs (AMD EPYC), summing to 2.8 min."]}}